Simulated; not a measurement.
{"material": "amorphous Sc₀.₉Ta₀.₁O₁.₁₆N₀.₂₉ on 4H-SiC", "family": "amorphous insulators on GaN and silicon carbide", "design": {"channel": "4H-SiC", "host": "Sc", "guest": "Ta", "share": 0.1, "nitrogen": 0.2}, "what": "one cell of amorphous Sc₀.₉Ta₀.₁O₁.₁₆N₀.₂₉", "formula": "Sc38Ta4N12O49", "method": "Quenched from the melt with the learned potential PET-MAD, which also gave the vibrations, and relaxed with its cell in r²SCAN (our DFT code). The gap with vibrations is from one snapshot, so its difference from the gap at rest is noisy. A gap is at Γ. It passes over one filled level for every 20 anions, and up to as many empty ones that are spread over fewer than ten atoms. The optical permittivity is from r²SCAN in VASP.", "check_against_measurements": {"summary": "Barriers for holes were compared with 18 photoemission values from three groups, mostly of simple oxides on GaN. A change of insulator within one group's values was 0.63 eV off, against 1.03 eV for predicting no change, but among the metal oxides alone it was hardly better than predicting no change. Barriers for electrons failed the same check (1.6 eV off, no better than no change), and oxynitrides, the interface's own dipole and the other properties are unchecked.", "properties": {"barrier for holes": {"bar": "missed, with an error in a change of 0.63 eV, where 0.5 was allowed and predicting no change gives 1.03", "least_change_taken_as_resolved": "0.65 eV"}}, "failed": {"barrier for electrons": "an error in a change of 1.63 eV, against a bar of 0.50 and 1.60 for predicting no change"}}, "known_limit": "Against 12 measured cases on GaN and SiC, ten of this method's conduction edges were within about 0.8 eV, as often high as low. MgO's was about 3 eV too low, and that of an oxide of Al and Ti 1.5 eV too high. So a change in the barrier for electrons between insulators was no better than predicting none.", "caveats": ["By our own rule, a cell is partly crystallised if its cations' strongest Bragg peak is over half a perfect crystal's. Glassy ones have 0.15 to 0.4 of it, and some lie between.", "The hybrid's gaps of these glasses can miss those of real films by about 2 eV either way. Silica's is 9.9 eV against a measured 8.9 (Afanas'ev and Stesmans, 2000), and MgO's barriers on GaN are 2.3 eV for holes and 0.1 for electrons, against a measured 1.2 and 2.8 (Supardan and colleagues, 2019)."], "quench_ps": 13.8, "partly_crystallised": false, "gap_ev": {"r2scan": 3.363, "hse06": 4.257, "dielectric_dependent_pbe0": 4.77, "dielectric_dependent_pbe0_with_vibrations": 4.416}, "cations": {"Sc": {"anions_around": 5.474, "median_bond_angstrom": 2.113}, "Ta": {"anions_around": 4.75, "median_bond_angstrom": 1.953}}, "largest_force_left_ev_angstrom": 0.053, "structure_from_learned_potential": {"lattice_angstrom": [[11.085, 0.0, 0.0], [0.0, 11.085, 0.0], [0.0, 0.0, 11.085]], "sites_fractional": [["O", 0.6275, 0.7164, 0.6723], ["Sc", 0.0451, 0.6988, 0.2702], ["Sc", 0.984, 0.8779, 0.8717], ["Sc", 0.5474, 0.5851, 0.1234], ["O", 0.8669, 0.239, 0.7025], ["O", 0.1323, 0.2878, 0.942], ["Ta", 0.3929, 0.0196, 0.9547], ["Sc", 0.0241, 0.2691, 0.3395], ["Sc", 0.0046, 0.1372, 0.6175], ["Sc", 0.2298, 0.4713, 0.3296], ["O", 0.1473, 0.8462, 0.2967], ["N", 0.9174, 0.1888, 0.0131], ["Sc", 0.8865, 0.398, 0.8024], ["Sc", 0.7522, 0.261, 0.5475], ["O", 0.9073, 0.3557, 0.2264], ["O", 0.6684, 0.2926, 0.3602], ["O", 0.2527, 0.9162, 0.5388], ["O", 0.5504, 0.0058, 0.0714], ["Sc", 0.2678, 0.2501, 0.5596], ["O", 0.1545, 0.2068, 0.7119], ["Sc", 0.6782, 0.893, 0.6225], ["Sc", 0.4131, 0.9921, 0.4593], ["O", 0.0824, 0.4267, 0.4211], ["O", 0.8211, 0.9621, 0.9809], ["N", 0.7442, 0.4974, 0.7547], ["Sc", 0.8114, 0.3419, 0.0619], ["O", 0.0397, 0.0832, 0.2481], ["Sc", 0.9858, 0.5227, 0.5467], ["O", 0.6693, 0.0214, 0.7957], ["Sc", 0.3314, 0.881, 0.7098], ["N", 0.1684, 0.5855, 0.1851], ["O", 0.6934, 0.6001, 0.3862], ["Sc", 0.0934, 0.4123, 0.0637], ["N", 0.0354, 0.4804, 0.7213], ["O", 0.604, 0.2835, 0.6593], ["N", 0.9801, 0.9784, 0.513], ["O", 0.1558, 0.7571, 0.9518], ["Sc", 0.4685, 0.8852, 0.2126], ["O", 0.527, 0.5048, 0.5099], ["Ta", 0.7397, 0.7459, 0.3097], ["N", 0.8746, 0.7076, 0.2041], ["Sc", 0.4991, 0.364, 0.3621], ["Sc", 0.1218, 0.1167, 0.8948], ["O", 0.0722, 0.7904, 0.7234], ["Ta", 0.9242, 0.0516, 0.1051], ["O", 0.8622, 0.6497, 0.6014], ["Sc", 0.8203, 0.6203, 0.0444], ["O", 0.7303, 0.2878, 0.9056], ["O", 0.3285, 0.3221, 0.3901], ["Sc", 0.953, 0.8109, 0.5848], ["O", 0.4809, 0.2508, 0.2115], ["N", 0.1891, 0.5168, 0.9325], ["Sc", 0.817, 0.1247, 0.8499], ["N", 0.4205, 0.6385, 0.0064], ["O", 0.5395, 0.0134, 0.3257], ["O", 0.6996, 0.0768, 0.5529], ["O", 0.9228, 0.4623, 0.9866], ["O", 0.6738, 0.7195, 0.9357], ["O", 0.2614, 0.9923, 0.8432], ["Sc", 0.7723, 0.4375, 0.3107], ["O", 0.3136, 0.5983, 0.4558], ["O", 0.8317, 0.8554, 0.7239], ["O", 0.8227, 0.4344, 0.4975], ["O", 0.3381, 0.8844, 0.0891], ["O", 0.4701, 0.8787, 0.8704], ["Sc", 0.3088, 0.2076, 0.2255], ["Sc", 0.8241, 0.027, 0.4204], ["Sc", 0.3917, 0.5416, 0.6312], ["Sc", 0.1228, 0.0073, 0.4059], ["N", 0.0596, 0.9749, 0.0228], ["O", 0.0595, 0.6844, 0.4561], ["Sc", 0.0784, 0.6373, 0.8248], ["Sc", 0.6151, 0.1279, 0.2227], ["O", 0.3525, 0.706, 0.7101], ["Sc", 0.541, 0.1166, 0.6873], ["O", 0.4906, 0.9369, 0.6218], ["Sc", 0.782, 0.6858, 0.7768], ["O", 0.9829, 0.0488, 0.7926], ["O", 0.4849, 0.5128, 0.7839], ["Sc", 0.6514, 0.9096, 0.9405], ["Ta", 0.249, 0.6422, 0.033], ["O", 0.459, 0.1402, 0.857], ["Sc", 0.2362, 0.7605, 0.4462], ["N", 0.7094, 0.4894, 0.1276], ["O", 0.2914, 0.0463, 0.3069], ["O", 0.1697, 0.3264, 0.2117], ["O", 0.8963, 0.1994, 0.4553], ["O", 0.1299, 0.1757, 0.4711], ["O", 0.4025, 0.81, 0.3756], ["Sc", 0.7009, 0.5574, 0.5771], ["O", 0.2834, 0.112, 0.0603], ["O", 0.4533, 0.5145, 0.2664], ["O", 0.4088, 0.1452, 0.5584], ["Sc", 0.4879, 0.644, 0.3855], ["Sc", 0.1906, 0.9647, 0.1512], ["Sc", 0.4963, 0.6843, 0.8434], ["N", 0.7596, 0.8481, 0.4466], ["N", 0.588, 0.7454, 0.2219], ["O", 0.7878, 0.0559, 0.2315], ["Sc", 0.6095, 0.3853, 0.8044], ["O", 0.9202, 0.6969, 0.9019], ["O", 0.2932, 0.4005, 0.6531], ["Sc", 0.1776, 0.3797, 0.7911]]}, "structure_after_r2scan": {"lattice_angstrom": [[11.428, -0.143, -0.153], [-0.143, 11.215, -0.141], [-0.153, -0.141, 10.669]], "sites_fractional": [["O", 0.6331, 0.718, 0.6517], ["Sc", 0.042, 0.6921, 0.2621], ["Sc", 0.9666, 0.8917, 0.8652], ["Sc", 0.5492, 0.5754, 0.1246], ["O", 0.8715, 0.2445, 0.7022], ["O", 0.1308, 0.2947, 0.9448], ["Ta", 0.3978, 0.0295, 0.9504], ["Sc", 0.0218, 0.2658, 0.3427], ["Sc", 0.0076, 0.1413, 0.6173], ["Sc", 0.2242, 0.4607, 0.3501], ["O", 0.1412, 0.8406, 0.2869], ["N", 0.918, 0.1962, 0.0191], ["Sc", 0.8831, 0.4059, 0.801], ["Sc", 0.7549, 0.2547, 0.5425], ["O", 0.907, 0.3641, 0.2351], ["O", 0.6651, 0.2903, 0.3575], ["O", 0.2582, 0.9055, 0.5305], ["O", 0.5562, 0.0116, 0.0636], ["Sc", 0.2711, 0.2446, 0.5669], ["O", 0.1578, 0.2099, 0.7166], ["Sc", 0.6817, 0.899, 0.6076], ["Sc", 0.405, 0.9887, 0.4442], ["O", 0.0822, 0.419, 0.4389], ["O", 0.821, 0.9693, 0.9724], ["N", 0.7429, 0.5067, 0.7691], ["Sc", 0.8148, 0.3434, 0.0634], ["O", 0.0124, 0.0779, 0.2659], ["Sc", 0.9808, 0.5269, 0.5472], ["O", 0.6734, 0.0281, 0.7838], ["Sc", 0.351, 0.8798, 0.703], ["N", 0.1714, 0.5726, 0.2028], ["O", 0.6959, 0.5914, 0.3913], ["Sc", 0.0881, 0.4114, 0.0733], ["N", 0.0301, 0.4906, 0.7286], ["O", 0.6112, 0.2858, 0.6544], ["N", 0.9873, 0.9776, 0.5164], ["O", 0.1506, 0.7613, 0.0142], ["Sc", 0.4789, 0.8654, 0.197], ["O", 0.5256, 0.5006, 0.5148], ["Ta", 0.7455, 0.7331, 0.3133], ["N", 0.8721, 0.6969, 0.203], ["Sc", 0.497, 0.3574, 0.3674], ["Sc", 0.1325, 0.1219, 0.8938], ["O", 0.0618, 0.7916, 0.7377], ["Ta", 0.9211, 0.0572, 0.1047], ["O", 0.8599, 0.6497, 0.6011], ["Sc", 0.8122, 0.6156, 0.0367], ["O", 0.7358, 0.2892, 0.8998], ["O", 0.3289, 0.3209, 0.3965], ["Sc", 0.9515, 0.8106, 0.5799], ["O", 0.471, 0.2361, 0.2182], ["N", 0.1872, 0.5258, 0.9372], ["Sc", 0.8212, 0.1323, 0.8446], ["N", 0.418, 0.6559, 0.0278], ["O", 0.5324, 0.999, 0.3186], ["O", 0.7072, 0.0759, 0.5356], ["O", 0.9241, 0.4671, 0.9908], ["O", 0.6677, 0.7311, 0.9327], ["O", 0.2726, 0.9933, 0.83], ["Sc", 0.7679, 0.434, 0.314], ["O", 0.3188, 0.5971, 0.4606], ["O", 0.8301, 0.8626, 0.7196], ["O", 0.8219, 0.4305, 0.5041], ["O", 0.3504, 0.9005, 0.0749], ["O", 0.4759, 0.8864, 0.86], ["Sc", 0.2997, 0.2016, 0.2236], ["Sc", 0.8398, 0.0269, 0.4073], ["Sc", 0.3949, 0.5398, 0.639], ["Sc", 0.1224, 0.0027, 0.403], ["N", 0.0548, 0.9866, 0.0191], ["O", 0.0586, 0.6829, 0.4534], ["Sc", 0.0652, 0.6462, 0.8425], ["Sc", 0.6082, 0.1226, 0.2267], ["O", 0.3612, 0.7058, 0.7148], ["Sc", 0.5447, 0.1189, 0.6801], ["O", 0.4978, 0.9376, 0.6053], ["Sc", 0.7757, 0.6969, 0.773], ["O", 0.9832, 0.0591, 0.7899], ["O", 0.4937, 0.518, 0.7979], ["Sc", 0.651, 0.9209, 0.9311], ["Ta", 0.2504, 0.6368, 0.0548], ["O", 0.4693, 0.1472, 0.852], ["Sc", 0.2383, 0.753, 0.4324], ["N", 0.7058, 0.483, 0.1207], ["O", 0.2779, 0.0427, 0.2987], ["O", 0.161, 0.3177, 0.2186], ["O", 0.9006, 0.1983, 0.4585], ["O", 0.1334, 0.1733, 0.4703], ["O", 0.3949, 0.7986, 0.3527], ["Sc", 0.6985, 0.5501, 0.5814], ["O", 0.2813, 0.1172, 0.0445], ["O", 0.4641, 0.5057, 0.2675], ["O", 0.407, 0.1407, 0.5534], ["Sc", 0.4886, 0.6406, 0.3899], ["Sc", 0.1909, 0.9331, 0.1278], ["Sc", 0.4918, 0.6919, 0.8575], ["N", 0.7764, 0.8493, 0.4418], ["N", 0.5951, 0.7335, 0.2282], ["O", 0.7776, 0.0611, 0.2218], ["Sc", 0.6128, 0.3883, 0.8105], ["O", 0.9123, 0.7074, 0.9082], ["O", 0.292, 0.4026, 0.66], ["Sc", 0.1697, 0.389, 0.7915]]}, "run_times": ["r²SCAN and HSE06 on the channel's crystal in our DFT code (8 atoms): 8 s on 16 vCPUs (Intel Xeon).", "melt, quench and vibrations of the glass with PET-MAD, 6 runs (103 atoms): 1,211 to 1,983 s each on 4 vCPUs (AMD EPYC, Intel Xeon).", "r²SCAN relaxation of the glass in our DFT code, 6 runs (103 atoms): 178 to 1,308 s each on 16 vCPUs (Intel Xeon).", "levels of the glass in our DFT code, once with HSE06 and twice with dielectric-dependent PBE0, 6 runs (103 atoms): 316 to 611 s each on 16 vCPUs (Intel Xeon).", "melt and quench of the insulator on the channel with PET-MAD, 10 runs (277 atoms): 546 to 2,659 s each on 16 vCPUs (AMD EPYC, Intel Xeon).", "r²SCAN relaxation of the stack in our DFT code, 10 runs (373 atoms): 197 to 676 s each on 16 vCPUs (AMD EPYC, Intel Xeon)."]}